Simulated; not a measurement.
{"formula": "Fe2Al", "space_group": "P-3m1", "property": "surface energy and work function", "of": {"face": "(0 0 0 1)", "termination": "half a plane of Al, with Fe at 0.96 Å beneath it as cut"}, "method": {"name": "r²SCAN on a slab", "program": "dft", "known_error": "In our r²SCAN tests on four faces of Fe and Ni, work functions were 0.25 to 1.0 eV too low, and Fe's mean surface energy matched measurement; other magnets' are untested."}, "notes": ["The slab was started in the crystal's magnetic order, and no other was tried at the face.", "The surface stress is rough: in our test on one face of a metal, it went from 0.8 to 1.9 N/m with the mesh and the thickness.", "The moments are sizes, for each element's outermost atoms, however deep those lie. Each is within a sphere whose radius is about 0.4 of its atom's shortest bond, so a change in that bond at the face changes the value by that alone.", "The cut leaves half of one plane on each side, and a face that ends in a whole plane can have very different values.", "The cut breaks 41.5 Fe–Al (2.55 to 2.85 Å), 13.8 Fe–Fe (2.56 Å) and 6.9 Al–Al (2.56 Å) bonds per nm², for the two new faces together.", "The slab is bare and stoichiometric. A learned potential (PET-OMat) chose its cut and starting positions, from which r²SCAN relaxed it. A reconstruction may have been missed, and no other thickness was tried.", "The remaining notes are on the crystal's structure and ground state.", "r²SCAN can give a metal moments that are too large, or that the real one lacks, and can choose the wrong order."], "structure": {"cell": {"a": 4.086, "c": 2.556}, "sites": [["Fe", "2d", "1/3", "2/3", 0.3775], ["Al", "1a", 0, 0, 0]], "relaxed_in": "r²SCAN", "starting_structure": "a calculated one from the Alexandria database", "slab": {"atoms": 30, "thickness_A": 12.8, "surface_cell": {"a": 4.09, "b": 7.08, "gamma": 90.0}}}, "values": {"surface_energy_J_per_m2": 2.45, "work_function_eV": 4.29, "tensile_surface_stress_averaged_over_directions_N_per_m": 0.7, "outer_atoms_move_out_from_slab_middle_A": {"Al": -0.12}, "moment_within_spheres_of_topmost_atoms_μB": {"Fe": 2.76}, "their_moment_within_spheres_in_the_crystal_μB": {"Fe": 2.55}}, "ground_state": {"method": "r²SCAN", "program": "dft", "energy_above_hull_meV_per_atom": 0, "magnetic_order": "ferromagnetic"}, "notes_on_the_results": {"notes": ["Another cut of this face gives 2.51 J/m², as the mean of its two sides."]}, "run_times": {"this_property": ["The learned potential PET-OMat, first guess at the structure, which DFT may not use (3 atoms): 6 s on 4 vCPUs (AMD EPYC).", "The learned potential PET-OMat, screening and relaxations of candidate slabs, 3 runs (at most 96 atoms): from 21 s (1 face) to 1.8 min (13 faces) on 16 vCPUs (AMD EPYC), summing to 2.8 min.", "r²SCAN relaxation in a fixed cell, 5 runs (spin-polarised, cell with vacuum): from 20 s (15 atoms, 81 k-points, 5 steps) to 79 s (30 atoms, 54 k-points, 5 steps) on 16 vCPUs (AMD EPYC), summing to 3.5 min.", "r²SCAN single point, 7 runs (spin-polarised): from 23 s (15 atoms, 196 k-points, cell with vacuum) to 78 s (30 atoms, 112 k-points, cell with vacuum) on 16 vCPUs (AMD EPYC), summing to 5.0 min.", "r²SCAN single point, 3 runs (3 atoms, spin-polarised): from 20 s (5,096 k-points) to 1.8 min (5,852 k-points) on 4 vCPUs (AMD EPYC), summing to 3.1 min.", "Together these used 3.2 vCPU-hours.", "These runs were for 5 cuts of its faces together."]}}